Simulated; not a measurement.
{"formula": "La2Ni4Sn3Sb", "space_group": "P-4m2", "property": "orbital make-up of the electronic states", "method": {"name": "r²SCAN, with Löwdin's projections of the states", "program": "our DFT code", "known_error": "In our tests on 61 crystals, our DFT code and VASP agreed within 0.05 eV on a centre and 1 point on a share nine times in ten, but another choice of orbitals often changes a share by 10 to 60% of itself, and typically moves a centre by 0.1 eV, or by 0.3 for an early metal's d and 0.7 for a metal's p."}, "notes": ["Our DFT code projects the states on free atoms' orbitals, made orthogonal by Löwdin's method, and our own script averages over energy, so counts and shares are approximate.", "A shell's centre is the mean energy of the middle 80% of its filled states, over all its element's atoms, and its marks are the means around their 10% and 90% points. Its count includes its share of the bonds, so a formally empty shell has one too.", "Energies are from the Fermi level, and states are counted down to −12 eV, or −17 for La 5d, Sn 5s, Sn 5p, Sb 5s and Sb 5p. A shell may have gaps between its marks, so its centre is a mean and needn't be a level. Weight in a distant band can pull a mark far out, and the centre too.", "Densities of states are of both spins, and are converged to about 5%, except beside narrow peaks and in dips. Those at the Fermi level are averaged over about 0.1 eV, so beside a steep edge they take in its tail.", "The rest of the states lies in shells that aren't named, such as most elements' outer s, or in no orbital, as between the atoms. Most metals' empty p shells aren't projected on, so their neighbours' counts and shares take in part of that weight.", "The d shell of La is wide enough to take in part of the neighbours' states, so its weight in the filled states and at the Fermi level can be too high.", "The f shell of La is empty in the free atom, so its count is mixed in from other states, and its weight in the filled states and at the Fermi level depends much on the projection.", "These states are calculated without spin–orbit coupling, which would split Sb 5p and Sn 5p."], "values": {"filled_shells": {"La 5d": {"electrons_per_atom": 2.2, "centre_eV": -2.48, "lower_mark_eV": -7.2, "upper_mark_eV": -0.3}, "La 4f": {"electrons_per_atom": 0.2, "centre_eV": -1.64, "lower_mark_eV": -4.5, "upper_mark_eV": -0.2}, "Ni 3d": {"electrons_per_atom": 8.9, "centre_eV": -1.79, "lower_mark_eV": -3.0, "upper_mark_eV": -0.9}, "Sn 5s": {"electrons_per_atom": 1.4, "centre_eV": -7.71, "lower_mark_eV": -9.1, "upper_mark_eV": -3.7}, "Sn 5p": {"electrons_per_atom": 2.9, "centre_eV": -2.84, "lower_mark_eV": -5.3, "upper_mark_eV": -0.7}, "Sb 5s": {"electrons_per_atom": 1.5, "centre_eV": -10.15, "lower_mark_eV": -11.6, "upper_mark_eV": -4.8}, "Sb 5p": {"electrons_per_atom": 3.4, "centre_eV": -3.9, "lower_mark_eV": -7.1, "upper_mark_eV": -1.2}}, "states_at_the_fermi_level_per_eV_per_atom": 0.58, "mean_states_per_eV_per_atom_in_ranges_from_the_fermi_level": {"−1.5 to 0 eV": 1.11, "−0.3 to 0 eV": 0.69, "0 to 0.3 eV": 0.58, "0 to 1.5 eV": 0.42}, "shares_at_the_fermi_level_percent": {"Ni 3d": 40, "La 5d": 24, "Sn 5p": 20, "Sb 5p": 4, "La 4f": 3, "Sn 5s": 2, "Sb 5s": 1, "the rest": 6}, "states_at_the_fermi_level_per_eV_per_atom_of_its_element": {"La 5d": 0.71, "La 4f": 0.09, "Ni 3d": 0.58, "Sn 5s": 0.046, "Sn 5p": 0.38, "Sb 5s": 0.054, "Sb 5p": 0.21}}, "structure": {"cell": {"a": 4.495, "c": 10.065}, "sites": [["La", "2g", 0, 0.5, 0.2401], ["Ni", "1a", 0, 0, 0], ["Ni", "1b", 0.5, 0.5, 0], ["Ni", "2g", 0, 0.5, 0.6223], ["Sn", "1c", 0.5, 0.5, 0.5], ["Sn", "2g", 0, 0.5, 0.8766], ["Sb", "1d", 0, 0, 0.5]], "relaxed_in": "r²SCAN", "starting_structure": "a calculated one from the Alexandria database"}, "ground_state": {"method": "r²SCAN", "program": "our DFT code", "energy_above_hull_meV_per_atom": 55, "magnetic_order": "none"}, "notes_on_the_results": {"notes": ["Within 1.5 eV of the Fermi level the density of states, per eV and atom and averaged over about 0.1 eV, is highest (2.55) at the lower end of that range. Within 1.5 eV of the Fermi level it is lowest (0.27) at +0.95 eV."]}, "run_times": {"this_property": ["Our DFT code, r²SCAN single point with density of states (10 atoms, 256 k-points, 1,575-point k-mesh for the density of states): 35 s on 16 vCPUs (AMD EPYC)."]}}